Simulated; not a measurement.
{"formula": "ZrNiP2", "space_group": "P4/nmm", "property": "surface energy and work function", "of": {"face": "(1 0 0)", "termination": "ZrNiP2, with ZrNiP2 at 1.80 Å beneath it as cut"}, "method": {"name": "r²SCAN on a slab", "program": "dft", "known_error": "In our r²SCAN tests, work functions were 0.2 eV too low on average and up to 0.7 (37 faces of 16 crystals), and five elements' mean surface energies within 21% of measurement; compounds' are untested."}, "notes": ["The slab has no spin, so any moment that Ni would take up at the face is left out.", "The surface stress is rough: in our test on one face of a metal, it went from 0.8 to 1.9 N/m with the mesh and the thickness.", "The cut breaks 18.7 Zr–P (2.74 to 2.75 Å), 6.2 Ni–Ni (2.54 Å), 6.2 Ni–P (2.26 Å), 6.2 P–P (2.54 Å), 6.2 Zr–Ni (3.01 Å) and 6.2 Zr–Zr (3.60 Å) bonds per nm², for the two new faces together.", "The slab is bare and stoichiometric. A learned potential (PET-OMat) chose its cut and starting positions, from which r²SCAN relaxed it. A reconstruction may have been missed, and no other thickness was tried."], "structure": {"origin_choice": 2, "cell": {"a": 3.597, "c": 8.942}, "sites": [["Zr", "2c", 0.25, 0.25, 0.2695], ["Ni", "2a", 0.75, 0.25, 0], ["P", "2b", 0.75, 0.25, 0.5], ["P", "2c", 0.25, 0.25, 0.8469]], "relaxed_in": "r²SCAN", "starting_structure": "a calculated one from the Materials Project", "slab": {"atoms": 24, "thickness_A": 10.8, "surface_cell": {"a": 3.6, "b": 8.94, "gamma": 90.0}}}, "values": {"surface_energy_J_per_m2": 1.67, "work_function_eV": 4.63, "tensile_surface_stress_averaged_over_directions_N_per_m": 1.1, "outer_atoms_move_out_from_slab_middle_A": {"Zr": -0.27, "Ni": -0.11, "P": 0.08}}, "ground_state": {"method": "r²SCAN", "program": "dft", "energy_above_hull_meV_per_atom": 25, "magnetic_order": "none"}, "run_times": {"this_property": ["The learned potential PET-OMat, first guess at the structure, which DFT may not use (8 atoms): 7 s on 4 vCPUs (Intel Xeon).", "The learned potential PET-OMat, screening and relaxations of candidate slabs, 3 runs (at most 112 atoms): from 24 s (1 face) to 1.9 min (12 faces) on 16 vCPUs (Intel Xeon), summing to 2.7 min.", "r²SCAN relaxation in a fixed cell, 3 runs (cell with vacuum): from 25 s (24 atoms, 55 k-points, 6 steps) to 50 s (40 atoms, 32 k-points, 6 steps) on 16 vCPUs (AMD EPYC), summing to 2.0 min.", "r²SCAN single point, 4 runs: from 23 s (16 atoms, 1,024 k-points) to 52 s (32 atoms, 128 k-points, cell with vacuum) on 16 vCPUs (AMD EPYC), summing to 2.4 min.", "r²SCAN single point, 2 runs (8 atoms): 42 s (2,128 k-points) and 1.9 min (1,980 k-points) on 4 vCPUs (AMD EPYC).", "Together these used 2.1 vCPU-hours.", "These runs were for 3 cuts of its faces together."]}}